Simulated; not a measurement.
{"formula": "PbSe", "space_group": "Fm-3m", "property": "a calculation that gave no result", "of": {"calculation": "a search for hops corrected by DFT", "settings": {"ion": "Pb", "by": "interstitial", "directions": 1}}, "method": {"name": "a search for hops corrected by DFT, for the crystal as relaxed in r²SCAN+rVV10", "program": "UPET 0.3.1, and the DFT code"}, "notes": ["The remaining notes are on the crystal's structure and ground state.", "Without spin–orbit coupling, the gap in r²SCAN+rVV10 of a compound of Pb, Bi or Po can be far wider than the real one, as it is in PbTe and Bi₂Te₃.", "With spin–orbit coupling a gap in r²SCAN+rVV10 is usually too narrow, so it needn't be nearer the real one than the gap without."], "structure": {"cell": {"a": 6.14}, "sites": [["Pb", "4a", 0, 0, 0], ["Se", "4b", 0.5, 0.5, 0.5]], "relaxed_in": "r²SCAN+rVV10", "starting_structure": "a measured one from the Crystallography Open Database"}, "ground_state": {"method": "r²SCAN+rVV10", "program": "dft", "energy_above_hull_meV_per_atom": 0, "magnetic_order": "none"}, "notes_on_the_results": {"notes": ["No barrier is given for interstitial Pb, since DFT's steps left two of its forms and the top of the path at nearly one energy, and may have turned them into one structure, so the path's real top isn't known. Migration of interstitial Pb, in r²SCAN+rVV10 by the DFT code, in a supercell of 54 atoms that repeats every 13.0 Å, with the crystal's lattice held. Nudged elastic bands in the learned potential PET-MAD found the hops, and the lowest interstitial and the limiting saddle were then corrected by r²SCAN+rVV10's energies and forces. The interstitial is made by adding Pb²⁺, against a uniform background charge, so no polaron goes with it. As the potential relaxes it in this supercell, without DFT, the interstitial can rest in several forms. Form A is at (0.25, 0.25, 0.25), with 4 Se at 2.92 to 2.97 Å and 4 Pb at 3.13 to 3.16 Å. Form B, which is 0.17 eV higher, is a pair of Pb atoms 3.00 Å apart that share one Pb site. In r²SCAN+rVV10, form A is the lowest, and form B is 0.01 eV higher. As DFT relaxed form B, an atom moved 1.0 Å, so its energy may be another form's. Energies are counted from the interstitial's lowest form, and the potential's values, in the same supercell, are in brackets. Those, and the lengths of the hops, come from structures that the potential relaxed and DFT didn't. The interstitial's hop calculated in r²SCAN+rVV10 is one from form A to form B, in which 2 atoms move together, by 1.47 and 1.13 Å, with its saddle at 0.01 eV (0.17). Taken as they stand, DFT's energies give 0.01 eV, which fails a check and may be far too low. The barrier isn't corrected for the strain between the defect and its periodic copies, which is often worth 0.1 eV. The potential's correction, from a cell of 324 atoms (22.6 Å), wasn't applied, since its energies, on structures that it relaxed and DFT didn't, shift there against each other by up to 0.16 eV, which is more than strain would explain, so the cell's size may matter more than usual. In the potential the limiting hop only rises, with no saddle, so its top is the interstitial at its upper end. At the geometries that the potential gave for the interstitial and the saddle, r²SCAN+rVV10 found forces of 0.21 eV/Å (rms). Relaxing them in r²SCAN+rVV10 moved atoms by up to 1.03 Å. That took 2 steps for the interstitial and 7 steps for the saddle. In the cell of 54 atoms, the 7 images of the limiting hop's band, with its ends, lie 0.00, 0.01, 0.03, 0.07, 0.13, 0.16 and 0.17 eV above the interstitial's lowest form there. Those are the potential's energies, on structures that it relaxed and DFT didn't. DFT starts each form from the potential's structure, and can relax it into another, so two forms with one energy in DFT may have become the same. The potential's own figures are also in doubt, since the interstitial's forms shift against each other by 0.16 eV between supercells of 54 and 324 atoms. Fixed settings of the search for hops, unless a run says otherwise: BFGS relaxes the defect's forms to 0.015 eV/Å or for 150 steps, whichever comes first. A band starts with 5 to 9 images between its ends, and has springs of 1 eV/Å² and the improved tangent. FIRE moves it to 0.3 eV/Å or for 25 steps, and then, with its top image climbing and looser limits for the others, to 0.04 eV/Å or for 80 steps. A band that passes a resting place is split there. A top image that hasn't settled is then moved on its own, by BFGS. A hop is given up if its ends relax to other places, if over 0.12 eV/Å is left on its top image, or if an atom jumps over 2.2 Å between images. In a larger cell BFGS relaxes each form and saddle to 0.01 eV/Å or for 110 steps, with a saddle kept from moving along its band. Any band still running 120 minutes into the search is stopped, and so is any relaxation at 180 minutes. Fixed settings of DFT's correction of a hop: it takes up to 10 quasi-Newton steps, which start from the potential's force constants and move no atom over 0.2 Å. They end once the next is predicted to change the energy by under 0.02 eV, or 0.06 after the last that is allowed, and that change is added. A saddle whose first forces reach 0.15 eV/Å (rms) is also tested by a step off it. Within one search, any second potential only recalculates the energies, with no atom moved, and its figures aren't given here.", "The remaining notes are on the crystal's structure and ground state.", "An estimate puts this formula's other structure higher. It rests on a stored DFT result in the DFT code's r²SCAN+rVV10."]}, "run_times": {"this_calculation": ["The learned potential PET-MAD, relaxations and nudged elastic bands for an interstitial's hops (55 atoms, at least 1 path, minima and saddles relaxed again with 325 atoms): 57 s on 16 vCPUs (AMD EPYC).", "The learned potential PET-MAD, finite-difference Hessian to precondition DFT's steps, 3 runs (55 atoms): 31 to 46 s each on 4 vCPUs, summing to 1.9 min.", "r²SCAN+rVV10 single point, 18 runs (55 atoms, 4 k-points, charged cell): 9.0 to 15 min each on 4 vCPUs (Intel Xeon), summing to 3.6 h.", "Together these used 15 vCPU-hours."]}}